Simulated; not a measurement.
{"material": "I4/mcm Nb₅Ge₃(110) on I4₁md NbAs(001)", "family": "joints between two conductors", "design": {"substrate": "NbAs", "film": "Nb5Ge3", "fit": 1}, "method": "One abrupt interface between two stoichiometric slabs in vacuum, at 0 K, with the film strained to the substrate. Indices are on the axes of each space group's standard setting. Each crystal was relaxed beforehand in r²SCAN+rVV10 in VASP. The learned potential PET-MAD ranked its faces and endings, and with D3 chose the arrangement, and but for magnetic metals and some other magnets set the film's thinning and inner displacements and each slab's far face, which DFT holds as they are. On earlier builds of our DFT code (PAW, 480 eV, dipole correction), r²SCAN+rVV10 first relaxed up to 6 Å on each side of the interface, and the same atoms of each slab alone, for up to three pairs of endings. The reported pair is the one that then had the highest work of separation less the cost of its two cuts, which is the potential's less what the bare slabs gain in DFT. The (001) of NbAs is cut with its metal outermost. Wherever its bare slab's outer plane isn't yet wholly of As, the method starts that slab again with its outer bilayer slid and turned over, so that each Nb lies over an atom of As in the next bilayer, and each As over one of Nb. The film is then joined to the substrate again. PET-MAD, with D3, tries 48 placings of the two relaxed slabs as rigid bodies, and r²SCAN+rVV10 relaxes the best. That cell ends within 0.05 J/m² of the first, so the first is reported. In the reported joined cell, NbAs's outer plane is still wholly of Nb. The other bare slab is the search's own, and may not be its lowest.", "check_against_measurements": {"summary": "The works were compared with published values for 30 pairs. The 6 pairs of solid elements, whose values rest on estimated surface energies, were 0.27 J/m² off (root mean square), but the 24 of a metal on a carbide, nitride or boride, mostly measured as liquid drops and then raised by 28% (the median by which the solid metals' calculated surface energies exceed their liquids' measured surface tensions), were 1.3 J/m² too high on average, and their differences hardly beat predicting none (1.15 against 1.26 J/m²). The work functions of 41 faces, nearly all of elements, were 0.31 eV off, and 0.11 eV too low on average. Works between other compounds, and the distance, are unchecked. About a fifth of the library was added after this comparison: most of its magnets, ordered alloys and semimetals, every crystal of over 24 atoms, and those with Pr, Nd or a noble gas.", "properties": {"work of separation": {"bar": "missed, with an error in a change of 1.18 J/m², against a bar of 0.45 and 1.44 for predicting no change", "least_change_taken_as_resolved": "1.45 J/m²"}, "contact potential": {"bar": "missed, with an error in a change of 0.41 eV, against a bar of 0.30 and 0.82 for predicting no change", "least_change_taken_as_resolved": "0.45 eV"}}}, "warnings": ["Nothing tests how far the two crystals would react in time, or whether this interface could be grown. Other faces, endings or oxygen contents can give very different values."], "caution": "Some of these results are doubtful; see the notes after them.", "substrate": {"formula": "NbAs", "space_group": "I4_1md", "lattice_lengths_A": [3.454, 3.454, 11.718], "face": "(001)", "cells_in_the_ending": 1, "outer_planes_before_relaxing": "Nb, As at 1.0 Å, Nb at 2.9 Å", "on_the_relaxed_bare_face": "each element's outermost atom lies at a depth of 0.0 Å for As and 1.0 Å for Nb", "bare_work_function_eV": 4.45}, "film": {"formula": "Nb5Ge3", "space_group": "I4/mcm", "lattice_lengths_A": [10.162, 10.162, 5.123], "face": "(110)", "cells_in_the_ending": 1, "outer_planes_before_relaxing": "Nb₂Ge, Nb₂ at 1.1 Å, Nb₂Ge₂ at 2.5 Å", "on_the_relaxed_bare_face": "each element's outermost atom lies at a depth of 0.0 Å for Ge and 0.1 Å for Nb", "note": "The lattice lengths are the unstrained crystal's, and the bare levels the strained film's.", "bare_work_function_eV": 4.04}, "fit": "1 cell of Nb₅Ge₃(110) on 3 of NbAs(001), with [001] along [1-10], in 35.8 Å² and 56 atoms; the film is strained by +2.0% and −4.7% in the plane and +1.1% along its normal", "values": {"work_of_separation_J_per_m2": 2.81, "shortest_distance_across_A": null, "contact_potential_eV": -0.41}, "standard_errors": {}, "definitions": {"work_of_separation_J_per_m2": "The energy to part the interface into two relaxed slabs, with the film still strained.", "shortest_distance_across_A": "The shortest distance between an atom of the substrate and one of the film.", "contact_potential_eV": "The film's work function less the substrate's, on the bare faces that join."}, "search": ["the learned potential PET-MAD, with D3's dispersion, relaxed 32 placings of 3 pairs of endings, and has a work of separation of 4.82 J/m² for this one, against its own bare slabs", "NbAs ends, before relaxing and in one cell of its face, in Nb, As at 1.0 Å, Nb at 2.9 Å", "Nb₅Ge₃ ends, before relaxing and in one cell of its face, in Nb₂Ge, Nb₂ at 1.1 Å, Nb₂Ge₂ at 2.5 Å"], "other_endings": ["ranked 0.31 J/m² behind, before the first pair was started again, was the pair with Nb₅Ge₃ ending in Ge, Nb₂Ge at 1.1 Å, Nb₂ at 2.1 Å (the cut goes through a plane of Ge₂, and leaves it partly filled, with Ge)", "ranked 0.86 J/m² behind, before the first pair was started again, was the pair with Nb₅Ge₃ ending in Ge₂, Nb₂Ge at 1.1 Å, Nb₂ at 2.1 Å", "only the first pair of endings was started again, so the others' values aren't given"], "bonding": null, "structure": {"cell_A": [[3.454, 3.454, 0.0], [-6.907, 3.454, 0.0], [0.0, 0.0, 38.4]], "symbols": "As Nb As Nb As Nb As Nb As Nb As Nb As Nb As Nb As Nb As Nb As Nb As Nb Ge Ge Nb Nb Ge Nb Nb Nb Nb Ge Ge Nb Nb Ge Nb Nb Ge Ge Nb Nb Ge Nb Nb Nb Nb Ge Ge Nb Nb Ge Nb Nb", "substrate_atoms": 24, "positions_from_the_learned_potential_A": [[-1.73, 5.17, 6.76], [-3.45, 3.45, 7.68], [-3.45, 5.17, 9.68], [-1.73, 3.45, 10.66], [-3.46, 3.43, 12.61], [-1.73, 5.13, 13.54], [-5.18, 3.45, 15.37], [-3.49, 1.77, 16.55], [-5.18, 5.17, 6.76], [-3.45, 6.9, 7.68], [0.0, 1.72, 9.68], [-5.18, 3.45, 10.66], [0.01, 0.02, 12.61], [1.73, 1.78, 13.54], [1.65, 3.5, 15.59], [-3.45, 5.18, 16.13], [-1.73, 1.72, 6.76], [0.0, 3.45, 7.68], [0.0, 5.17, 9.68], [1.73, 3.45, 10.66], [-0.0, 3.45, 12.6], [-1.73, 1.72, 13.6], [-1.65, 3.41, 15.58], [0.03, 1.68, 16.56], [-1.72, 1.71, 31.62], [0.01, 3.44, 31.64], [0.68, 1.04, 30.55], [-4.12, 2.38, 30.55], [-3.45, 5.17, 30.48], [-1.63, 3.35, 29.46], [1.65, 3.53, 29.45], [-4.31, 4.31, 28.03], [-2.59, 6.03, 28.04], [0.02, 1.7, 28.02], [-0.0, 5.18, 28.02], [1.62, 3.55, 26.55], [-1.61, 3.33, 26.55], [-3.44, 5.17, 25.62], [-4.13, 2.39, 25.45], [0.69, 1.03, 25.45], [0.01, 3.44, 24.4], [-1.72, 1.71, 24.4], [2.42, 2.76, 23.38], [-2.4, 4.12, 23.38], [-5.17, 3.44, 23.18], [0.11, 5.06, 22.23], [-0.1, 1.82, 22.24], [-2.58, 6.03, 20.78], [-4.31, 4.3, 20.78], [1.76, 3.42, 20.82], [-1.74, 3.47, 20.82], [-0.13, 1.86, 19.33], [0.15, 5.02, 19.32], [-5.18, 3.44, 18.28], [-2.34, 4.06, 18.29], [2.36, 2.81, 18.3]], "relaxed_positions_A": [[-1.73, 5.17, 6.76], [-3.45, 3.45, 7.68], [-3.45, 5.17, 9.68], [-1.73, 3.45, 10.66], [-3.46, 3.42, 12.61], [-1.74, 5.13, 13.56], [-5.18, 3.45, 15.42], [-3.5, 1.77, 16.65], [-5.18, 5.17, 6.76], [-3.45, 6.9, 7.68], [0.0, 1.72, 9.68], [-5.18, 3.45, 10.66], [0.0, 0.02, 12.61], [1.74, 1.76, 13.56], [1.65, 3.49, 15.63], [-3.45, 5.17, 16.23], [-1.73, 1.72, 6.76], [0.0, 3.45, 7.68], [0.0, 5.17, 9.68], [1.73, 3.45, 10.66], [0.0, 3.45, 12.62], [-1.73, 1.72, 13.63], [-1.65, 3.4, 15.63], [0.05, 1.67, 16.65], [-1.72, 1.71, 31.7], [0.01, 3.44, 31.72], [0.68, 1.04, 30.63], [-4.12, 2.38, 30.63], [-3.45, 5.17, 30.56], [-1.63, 3.35, 29.54], [1.64, 3.53, 29.53], [-4.31, 4.31, 28.11], [-2.59, 6.03, 28.12], [0.01, 1.71, 28.1], [-0.0, 5.18, 28.1], [1.62, 3.55, 26.63], [-1.61, 3.33, 26.63], [-3.44, 5.17, 25.7], [-4.13, 2.4, 25.53], [0.69, 1.03, 25.53], [0.01, 3.44, 24.48], [-1.72, 1.72, 24.48], [2.41, 2.78, 23.47], [-2.4, 4.11, 23.46], [-5.17, 3.44, 23.27], [0.12, 5.06, 22.3], [-0.11, 1.82, 22.3], [-2.58, 6.04, 20.84], [-4.31, 4.3, 20.84], [1.77, 3.4, 20.9], [-1.75, 3.48, 20.89], [-0.15, 1.86, 19.42], [0.16, 5.02, 19.42], [-5.18, 3.44, 18.36], [-2.31, 4.04, 18.32], [2.32, 2.84, 18.32]], "largest_force_eV_per_A": 0.016}, "notes_on_the_results": {"warnings": ["Alone, the slab of NbAs has rearranged, moving an atom of Nb by 2.1 Å. Its bare levels are that slab's, and the work is measured against it.", "The new slab is one more start, and not a search of the face's reconstructions, and the second joined cell is one more placing. A lower joined cell would have a higher work, and could have another line-up and dipole. The comparison with measurements had each search's own bare slabs and joined cell, so it doesn't test a work that is found this way.", "The pairs of endings were ranked before this one was started again, and another could come first if it were too. The standard errors don't allow for that.", "The two joined cells are within 0.15 J/m² of each other, so either may form."], "why_null": "Values of shortest_distance_across_A and bonding that aren't known to be sound are left out."}, "run_times": ["structure search with the learned potential PET-MAD and D3 (56 atoms): 126 s on 16 vCPUs (AMD EPYC).", "r²SCAN+rVV10 relaxation of a slab in our DFT code, 7 runs (24 to 56 atoms): 37 to 128 s each on 16 vCPUs (AMD EPYC, Intel Xeon).", "r²SCAN+rVV10 single point of a slab in our DFT code, 7 runs (24 to 56 atoms): 26 to 101 s each on 16 vCPUs (AMD EPYC, Intel Xeon).", "r²SCAN+rVV10 single point of a slab in our DFT code, 5 runs (24 to 56 atoms): 18 to 131 s each on 8 vCPUs (AMD EPYC, Intel Xeon).", "r²SCAN+rVV10 relaxation of a slab in our DFT code, 2 runs (24 to 56 atoms): 36 to 223 s each on 8 vCPUs (AMD EPYC).", "search of a film's placings with the learned potential PET-MAD and D3 (56 atoms): 60 s on 16 vCPUs (AMD EPYC)."]}